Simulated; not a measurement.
{"formula": "Cs5OsO6", "space_group": "C2/m", "property": "effective masses", "method": {"name": "r²SCAN without spin–orbit coupling or phonons, as the bare bands' conductivity masses, averaged over each edge's carriers at 300 K", "program": "The DFT code and BoltzTraP2 26.3.1"}, "notes": ["A carrier's mass is the harmonic mean over directions.", "The distance to the next band is the least at one k-point, among the states within 0.1 eV of the edge.", "The masses are averaged over magnetic domains.", "Spin–orbit coupling on its heavy atoms can change the masses markedly.", "The moments are held in their order, which a real crystal may have lost at 300 K. Another order, even of nearly the same energy, can halve or double a heavy mass.", "The remaining notes are on the crystal's structure and ground state.", "The ground state's two gaps alone don't show whether spin–orbit coupling has inverted the bands.", "The magnetic orders were compared without spin–orbit coupling, which is strong on Os, and can change which is lowest.", "r²SCAN can choose the wrong magnetic order, or give one to a crystal that really has none."], "caution": "Some of these results are doubtful; see the notes after them.", "values": {"electron_mass_mₑ": 3.1, "electron_masses_by_direction_mₑ": {"at 2° from [101]": 1.8, "at 4° from [10−1]": 3.4, "along b": 8.0}, "electron_density_of_states_mass_mₑ": 3.9, "effective_density_of_conduction_states_at_300_K_per_cm3": 1.9e+20, "distance_to_the_next_conduction_band_of_its_spin_eV": 0.01, "hole_mass_mₑ": 18, "hole_masses_by_direction_mₑ": {"along b": 16, "at 11° from [101]": 18, "at 13° from [10−1]": 20}, "hole_density_of_states_mass_mₑ": 12, "effective_density_of_valence_states_at_300_K_per_cm3": 1e+21, "distance_to_the_next_valence_band_of_its_spin_eV": 1.6}, "structure": {"cell": {"a": 6.956, "b": 12.065, "c": 6.699, "beta": 110.47}, "sites": [["Cs", "2a", 0, 0, 0], ["Cs", "4g", 0, 0.3374, 0], ["Cs", "4h", 0, 0.1676, 0.5], ["Os", "2d", 0, 0.5, 0.5], ["O", "4i", 0.3351, 0, 0.6805], ["O", "8j", 0.1701, 0.3885, 0.6734]], "relaxed_in": "r²SCAN", "starting_structure": "a calculated one, made by putting other elements into a structure from the Materials Project or the Crystallography Open Database and relaxing it with the learned potential PET-OMat"}, "ground_state": {"method": "r²SCAN", "program": "dft", "energy_above_hull_meV_per_atom": 2, "magnetic_order": "antiferromagnetic"}, "notes_on_the_results": {"notes": ["The gap of these bands, 0.13 eV, is well under HSE06's, 1.24, but HSE06 can overstate the gaps of such compounds, so either may be the nearer.", "The real crystal may be a metal, without these band edges.", "The magnetic cell is twice as large as the crystal's primitive cell. That folds the bands, so the next band can be the same one, brought from another wavevector.", "The remaining notes are on the crystal's structure and ground state.", "Without a U, the gap in r²SCAN of a compound with moments on an open d shell can be several times too narrow."], "on_the_method": {"known_error": "We have no test on magnets or on bands as narrow as its electrons' and holes', whose masses depend strongly on the functional, and whose real carriers often hop as small polarons."}}, "run_times": {"this_property": ["r²SCAN single point with band energies, 6 runs (24 atoms, 168 k-points, spin-polarised): from 72 s (bands at 1 k-point) to 3.5 min (bands at 320 k-points) on 16 vCPUs (Intel Xeon), summing to 14 min.", "BoltzTraP2, band interpolation and Boltzmann transport (24 atoms, 10 bands, 402 irreducible k-points): 6 s on 4 vCPUs (Intel Xeon).", "Together these used 3.7 vCPU-hours."]}}